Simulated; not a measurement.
{"formula": "K3GdBr6", "space_group": "C2", "property": "band gap", "method": {"name": "HSE06, without phonons or spin–orbit coupling", "program": "dft", "known_error": "In our tests on ten ionic halides to which it gave 4 to 6 eV, HSE06 was 1.1 to 2.6 eV narrower than the measured band gap."}, "notes": ["The least direct gap is taken within one spin.", "HSE06 with spin–orbit coupling isn't set up here for magnets.", "Coordinates of k are in the reciprocal axes of the conventional cell.", "The remaining notes are on the crystal's structure and ground state.", "r²SCAN+rVV10 can choose the wrong magnetic order, or give one to a crystal that really has none."], "caution": "The crystal's structure or ground state is in some doubt; see the notes after the results.", "values": {"band_gap_eV": 5.55, "gap_type": "indirect", "valence_top_at": "Γ", "conduction_bottom_at": "zone-boundary point k = (0, 1, 0)", "least_direct_gap_eV": 5.61, "least_direct_gap_at": "zone-boundary point k = (0, 1, 0)", "band_gap_with_spin_orbit_eV": null}, "structure": {"cell": {"a": 8.008, "b": 13.444, "c": 7.681, "beta": 110.86}, "sites": [["K", "2a", 0, 0, 0], ["K", "2a", 0, 0.324, 0], ["K", "2b", 0, 0.8437, 0.5], ["Gd", "2a", 0, 0.6581, 0], ["Br", "4c", 0.2075, 0.6615, 0.7689], ["Br", "4c", 0.2223, 0.8084, 0.2252], ["Br", "4c", 0.2287, 0.5103, 0.2281]], "relaxed_in": "r²SCAN+rVV10", "starting_structure": "a calculated one, made by putting other elements into a structure from the Materials Project or the Crystallography Open Database and relaxing it with the learned potential PET-OMat"}, "ground_state": {"method": "r²SCAN+rVV10", "program": "dft", "energy_above_hull_meV_per_atom": 60, "band_gap_eV": 3.69, "magnetic_order": "ferromagnetic", "kind_of_order_is_decided_in_this_method": false}, "notes_on_the_results": {"notes": ["Both edges belong to the majority spin.", "The remaining notes are on the crystal's structure and ground state.", "The magnetic order is undecided, since the lowest states are too close to rank with confidence. The spins lie 7.7 Å or more apart and hardly couple, so they would be paramagnetic at all but the lowest temperatures."]}, "run_times": {"this_property": ["HSE06 single point with band energies (10 atoms, 20 k-points, bands at 5 k-points, spin-polarised): 35 s on 16 vCPUs (Intel Xeon 6975P-C)."]}}